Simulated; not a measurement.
{"formula": "BaSO4", "space_group": "Pnma", "property": "the elastic constants, and the bulk, shear and Young's moduli", "method": {"name": "small strains, starting from the crystal as relaxed in MS2", "program": "VASP 6.6.1", "run_in": "MS2", "as_run": ["VASP strained the relaxed crystal, in MS2."], "in_general": "The cell is strained slightly along each independent direction, its atoms are relaxed, and the elastic constants are read from the stresses, in the ground state's own method and magnetic order. The moduli are Hill's means for a dense polycrystal at 0 K. They say how a perfect crystal gives at first, and nothing of when it yields or breaks. Our DFT code, VASP or ABINIT gives the forces and stresses, and our own scripts fit the constants to them. Outside our DFT code they also relax the atoms, and they correct VASP's stress for its cutoff."}, "notes": ["VASP strained the relaxed crystal, in MS2."], "caution": "Some of these results are doubtful; see the notes after them.", "values": {"bulk_modulus_in_GPa": 56, "shear_modulus_in_GPa": 18, "Young's_modulus_in_GPa": 48}, "structure": {"cell": {"a": 8.908, "b": 5.449, "c": 7.178}, "sites": [["Ba", "4c", 0.1848, 0.25, 0.1571], ["S", "4c", 0.0635, 0.25, 0.6908], ["O", "4c", 0.1844, 0.25, 0.5497], ["O", "4c", 0.4132, 0.25, 0.8925], ["O", "8d", 0.0813, 0.029, 0.8116]], "relaxed_in": "MS2", "starting_structure": "a measured one from the Crystallography Open Database"}, "notes_on_the_results": {"notes": ["Elastic constants in GPa (atoms relaxed under strains of about 1%, x along a and y in the plane of a and b): C₁₁ = 93.2, C₁₂ = 48.7, C₁₃ = 34.9, C₂₂ = 78.7, C₂₃ = 32.5, C₃₃ = 104, C₄₄ = 5.2, C₅₅ = 27.5, C₆₆ = 21.8.", "A polycrystal, by Hill's mean: bulk modulus 56.2 GPa, shear modulus 17.8 GPa, Young's modulus 48.3 GPa, Poisson's ratio 0.36. The crystal is so anisotropic that the mean is only a rough guide, since Reuss's and Voigt's bounds put the shear modulus between 14.0 and 21.5 GPa."]}, "run_times": {"this_calculation": ["The learned potential PET-OMat, finite-difference Hessian to precondition DFT's relaxation, 7 runs (24 atoms): 10 to 13 s each on 4 vCPUs (AMD EPYC), summing to 82 s.", "VASP, MS2 relaxation in a fixed cell for the elastic constants, 7 runs (24 atoms, 48 k-points): from 8.8 min (2 steps) to 24 min (5 steps) on 16 vCPUs, summing to 1.7 h.", "Together these used 28 vCPU-hours."]}}